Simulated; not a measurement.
{"formula": "AgSO4", "space_group": "C2/c", "property": "dielectric response", "method": {"name": "r²SCAN finite displacements for the vibrations and the Born charges, by forces and Berry phases, and HSE06 perturbation theory for the electronic permittivity, at 0 K, in its magnetic order", "program": "dft", "known_error": "In our tests of this method on magnetic insulators in which HSE06 gave a value, most of them with a U, the electronic permittivity was typically 5% from the measured one (12 crystals, whose mean errors reached 10%), and the static one typically 7% (15, many measured at room temperature, whose mean errors reached 21%), but no tested crystal had a moment on a 4d or 5d metal."}, "notes": ["Perturbation theory here doesn't take r²SCAN with spin, so the electronic permittivity is HSE06's, on the same structure.", "The indices and the reflectance, at normal incidence, hold well below the gap and above the vibrations, and the polarisability is by Clausius and Mossotti's relation. A single permittivity is a mean over directions, and the single index and the reflectance follow from the mean electronic permittivity. The principal indices are listed lowest first, and the birefringence is their spread.", "Tensors have x along a and y in the plane of a and b, and a Born tensor is that of the atom at its site's listed position, with a row for each direction of the field. An element's sites are numbered in the structure's order.", "The listed frequencies are harmonic, at Γ and transverse, with each degenerate set given once. Stability away from Γ wasn't calculated.", "The remaining notes are on the crystal's structure and ground state.", "r²SCAN can choose the wrong magnetic order, or give one to a crystal that really has none."], "caution": "Some of these results are doubtful; see the notes after them.", "structure": {"cell": {"a": 13.017, "b": 13.772, "c": 9.507, "beta": 132.32}, "sites": [["Ag", "4a", 0, 0, 0], ["Ag", "4b", 0, 0.5, 0], ["Ag", "4c", 0.25, 0.25, 0], ["Ag", "4d", 0.25, 0.25, 0.5], ["S", "8f", 0.0285, 0.2356, 0.0556], ["S", "8f", 0.2294, 0.4764, 0.96], ["O", "8f", 0.0589, 0.2621, 0.9362], ["O", "8f", 0.0839, 0.1378, 0.1418], ["O", "8f", 0.0946, 0.3052, 0.2153], ["O", "8f", 0.1243, 0.2415, 0.5734], ["O", "8f", 0.133, 0.4282, 0.7718], ["O", "8f", 0.155, 0.4589, 0.4906], ["O", "8f", 0.1696, 0.0402, 0.5195], ["O", "8f", 0.1962, 0.1019, 0.894]], "relaxed_in": "r²SCAN", "starting_structure": "a calculated one from the Materials Cloud three-dimensional crystals database, as copied in the data set Massive Atomic Diversity"}, "values": {"static_permittivity": 9.02, "electronic_permittivity": 4.63, "ionic_permittivity": 4.39, "refractive_index": 2.15, "principal_refractive_indices": [1.92, 1.932, 2.545], "birefringence": 0.625, "reflectance_below_the_gap": 0.134, "electronic_polarisability_Å3_per_formula_unit": 10.3, "static_permittivity_tensor": [[12.4, 0, -0.04], [0, 7.03, 0], [-0.04, 0, 7.58]], "electronic_permittivity_tensor": [[6.47, 0, 0.03], [0, 3.69, 0], [0.03, 0, 3.73]], "born_charges_e": [{"site": "Ag1", "mean": 2.52, "tensor": [[3.56, -0.05, 0.35], [0.21, 2.5, 0.3], [0.47, 0.6, 1.51]]}, {"site": "Ag2", "mean": 2.53, "tensor": [[3.42, 0.11, -0.25], [-0.13, 1.47, 0.52], [-0.43, 0.31, 2.69]]}, {"site": "Ag3", "mean": 2.49, "tensor": [[3.28, -0.08, 0], [0.37, 2.91, 0.42], [-0.2, -0.54, 1.27]]}, {"site": "Ag4", "mean": 2.52, "tensor": [[3.3, 0.25, -0.09], [0.36, 1.44, 0.49], [0.21, -0.51, 2.82]]}, {"site": "S1", "mean": 5.0, "tensor": [[6.11, 0.61, 0.02], [-0.32, 4.98, -1.87], [-0.41, 2.18, 3.92]]}, {"site": "S2", "mean": 5.04, "tensor": [[6.51, 0.12, -0.06], [-0.16, 3.71, -2.19], [0.12, 1.98, 4.9]]}, {"site": "O1", "mean": -2.01, "tensor": [[-3.8, -0.59, 1.41], [-0.39, -1.02, 0.5], [0.56, -0.06, -1.21]]}, {"site": "O2", "mean": -1.62, "tensor": [[-1.01, -0.11, 0.06], [0.12, -3.12, 0.92], [-0.01, -0.79, -0.74]]}, {"site": "O3", "mean": -1.84, "tensor": [[-0.85, 0, -0.09], [0.14, -1.86, -0.39], [0.27, -1.14, -2.82]]}, {"site": "O4", "mean": -2.04, "tensor": [[-3.8, -0.28, -1.35], [-0.41, -1.04, -0.46], [-0.44, 0.3, -1.28]]}, {"site": "O5", "mean": -1.59, "tensor": [[-0.96, -0.03, -0.02], [0.01, -0.72, 0.71], [-0.04, -0.95, -3.08]]}, {"site": "O6", "mean": -2.05, "tensor": [[-3.96, -1.39, 0.48], [-0.54, -1.27, -0.22], [0.39, 0.46, -0.91]]}, {"site": "O7", "mean": -2.07, "tensor": [[-4.09, 1.45, -0.45], [0.43, -1.15, -0.27], [-0.39, 0.44, -0.98]]}, {"site": "O8", "mean": -1.85, "tensor": [[-0.93, -0.04, 0.01], [0.04, -2.67, 1.16], [-0.07, 0.39, -1.95]]}], "infrared_active_frequencies_cm-1": [30, 37, 44, 46, 55, 56, 63, 64, 72, 77, 79, 83, 84, 90, 101, 104, 112, 114, 119, 122, 134, 134, 140, 145, 149, 153, 154, 163, 163, 164, 169, 175, 196, 216, 223, 226, 231, 308, 309, 316, 319, 336, 336, 339, 346, 398, 398, 403, 404, 511, 515, 515, 518, 556, 561, 562, 567, 589, 594, 594, 599, 633, 633, 635, 641, 974, 975, 978, 979, 1020, 1024, 1025, 1036, 1036, 1043, 1053, 1061, 1068, 1069, 1073, 1083], "permittivity_that_each_adds": [0.24, 0.02, 0.01, 0.0, 0.0, 0.02, 0.03, 0.01, 0.02, 0.0, 0.01, 0.04, 0.03, 0.04, 0.01, 0.0, 0.02, 0.04, 0.0, 0.03, 0.17, 0.01, 0.05, 0.12, 0.53, 0.09, 0.25, 0.01, 0.0, 0.0, 0.05, 0.02, 0.01, 0.19, 0.13, 0.11, 0.1, 0.04, 0.06, 0.01, 0.0, 0.22, 0.01, 0.0, 0.15, 0.0, 0.0, 0.01, 0.0, 0.02, 0.01, 0.0, 0.0, 0.04, 0.01, 0.01, 0.0, 0.03, 0.01, 0.01, 0.02, 0.01, 0.06, 0.04, 0.0, 0.01, 0.0, 0.01, 0.01, 0.08, 0.21, 0.15, 0.0, 0.47, 0.0, 0.1, 0.08, 0.03, 0.0, 0.03, 0.02], "other_optical_frequencies_cm-1": [62, 65, 87, 88, 99, 105, 116, 117, 125, 135, 145, 152, 157, 157, 169, 175, 223, 225, 245, 250, 257, 260, 266, 270, 383, 389, 396, 403, 486, 490, 498, 501, 550, 556, 557, 558, 580, 581, 586, 588, 617, 627, 628, 631, 969, 971, 972, 976, 1033, 1034, 1039, 1051, 1058, 1062, 1069, 1073, 1077, 1111, 1115, 1139], "highest_polar_longitudinal_frequency_cm-1": 1184}, "measured": ["Measured on AgSO4 (beta, monoclinic CuSO4-related, P21/c): highest zone-centre phonon 1184 cm⁻¹ (powder, Raman spectroscopy)."], "ground_state": {"method": "r²SCAN", "program": "dft", "energy_above_hull_meV_per_atom": 0, "magnetic_order": "ferrimagnetic"}, "notes_on_the_results": {"notes": ["Of the 4.39 that the ions add to the mean permittivity, 0.53 comes from the vibration at 149 cm⁻¹ (kinetic energy 66% O and 26% Ag) and 0.47 from that at 1036 cm⁻¹ (58% O and 42% S). The lowest vibration that adds 0.1 or more is at 30 cm⁻¹ (69% Ag and 28% O), and adds 0.24. The polar vibrations' mean frequency, weighted by what each adds and taken over inverse squares, is 104 cm⁻¹.", "The lowest optical vibration's kinetic energy is 69% Ag and 28% O, and the highest one's 58% O and 42% S.", "Where the gap without exact exchange is narrow or closed, as it is here, HSE06's electronic permittivity can be far off.", "Whether it has a gap depends on its magnetic state, since it is a metal in at least one other that was tried.", "The structure's symmetry forbids piezoelectricity.", "For comparison, the crystal was relaxed again and calculated wholly in PBEsol, with a U of 5 eV on Ag. Its volume there is 3.1% larger. Its gap on the k-mesh is then 0.57 eV. That gives a mean electronic permittivity of 12.66 and a static one of 17.6, with the lowest vibration at 23 cm⁻¹. That relaxation, and any run in PBEsol with phonons or Berry phases, count in this record's times, but not in its values.", "The remaining notes are on the crystal's structure and ground state.", "Its opposed Ag moments are equal, as in an antiferromagnet, and it counts as ferrimagnetic only because no symmetry relates their sites.", "Without a U, the gap in r²SCAN of a compound with moments on an open d shell can be several times too narrow."]}, "run_times": {"this_property": ["r²SCAN finite-difference Γ-point phonons with their ground state (48 atoms, 4×4×4 k-mesh, spin-polarised): 88 min on 16 vCPUs (AMD EPYC).", "r²SCAN single point with Berry-phase polarisation, 73 runs (48 atoms, 4×4×4 k-mesh, spin-polarised): 57 s to 5.8 min each on 16 vCPUs, summing to 2.3 h.", "HSE06 single point (48 atoms, 16 k-points, spin-polarised): 2.0 min on 16 vCPUs (AMD EPYC).", "HSE06 DFPT permittivity and Born charges with their ground state (48 atoms, 16 k-points, spin-polarised): 1.8 h on 32 vCPUs (AMD EPYC).", "PBEsol+U single point, 4 runs (48 atoms, spin-polarised): from 12 s (16 k-points) to 42 s (60 k-points) on 16 vCPUs (AMD EPYC), summing to 1.8 min.", "PBEsol+U search for the lowest filling of the orbitals (48 atoms, 9 k-points, spin-polarised, light settings): 95 s on 4 vCPUs (AMD EPYC).", "PBEsol+U relaxation (48 atoms, 3×3×3 k-mesh, spin-polarised, 7 steps): 41 s on 16 vCPUs (AMD EPYC).", "PBEsol+U single point with band energies, 3 runs (48 atoms, 60 k-points, spin-polarised): from 39 s (bands at 15 k-points) to 89 s (bands at 80 k-points) on 16 vCPUs, summing to 3.4 min.", "PBEsol+U DFPT Γ-point phonons, permittivity and Born charges with their ground state (48 atoms, 60 k-points, further k-points of its own for the field's response, spin-polarised): 51 min on 16 vCPUs (AMD EPYC).", "Together these used 135 vCPU-hours."]}}